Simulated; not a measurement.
{"series": "CH3N(CH2)CH2CH2N*, on the clean faces of conductors", "what_changes": "the face", "about": "These values are gathered from the members' own records, and the series may have further members that aren't given here. A pair of members is compared in the methods that have both. The methods disagree on it if two put it in opposite orders, each by more than any stated margin, and it's otherwise too close to tell if one is within that margin. Signs are counted likewise. A percentage is null where the mean size is within the margin. Agreement between methods doesn't show that they're right.", "quantities": [{"quantity": "the energy of 4 CH4(g) + 2 NH3(g) → CH3N(CH2)CH2CH2N* + 6.5 H2(g), in eV", "methods_and_checks": ["Plane-wave PAW DFT. rev-vdW-DF2 made the structures and vibrations, from starts that learned potentials proposed, and r²SCAN+rVV10, optB88-vdW and RPBE are single points on those structures. optB88-vdW is close kin to rev-vdW-DF2, so their agreement shows little, and RPBE has no dispersion, so it binds large fragments too weakly. A star marks what is adsorbed. Each fragment is alone in its cell on a clean face, where a film that grows is crowded and rough. Energies are electronic, with no zero-point energy unless they say so. Against 9 binding energies of H, O and small molecules on Ru, Rh and Ir, derived from measurements, the mean absolute error was 0.33 eV (29% of the mean size) in rev-vdW-DF2, 0.49 (43%) in r²SCAN+rVV10, 0.33 (29%) in optB88-vdW and 0.29 (25%) in RPBE. In rev-vdW-DF2, all of them were too strong. RPBE's error is mostly that of NH₃ and two alkanes, which it binds too weakly or not at all. In rev-vdW-DF2, 7 differences between them of over 0.2 eV (0.61 on average) were 25% off, and 100% had the right sign. So rev-vdW-DF2 missed our pass mark (0.2 eV and 25%, with differences under 50% off and 85% right in sign). Trends between faces are barely tested. No measured case had a halogen, a precursor or a large ligand, or was on Mo or a compound."], "members": [{"member": "CoSi₂(110)", "rev-vdW-DF2": 2.71, "r²SCAN+rVV10": 3.02, "optB88-vdW": 2.59, "RPBE": 5.05}, {"member": "Ni₂Al₃(10-11)", "rev-vdW-DF2": 1.6, "r²SCAN+rVV10": 1.97, "optB88-vdW": 1.41, "RPBE": 3.83}], "agreement": {"margin": 0.05, "all methods but RPBE": {"on_each_member's_sign": {"agree": 2, "disagree": 0}, "on_each_pair's_order": {"agree": 1, "disagree": 0}}, "all methods": {"on_each_member's_sign": {"agree": 2, "disagree": 0}, "on_each_pair's_order": {"agree": 1, "disagree": 0}}, "r²SCAN+rVV10 against rev-vdW-DF2": {"on_each_member's_sign": {"agree": 2, "disagree": 0}, "on_each_pair's_order": {"agree": 1, "disagree": 0}, "mean_difference": 0.34, "mean_absolute_difference_as_percent_of_the_mean_size": 15.8, "mean_absolute_difference_in_changes_between_members_as_percent_of_their_mean_size": 5.4}, "optB88-vdW against rev-vdW-DF2": {"on_each_member's_sign": {"agree": 2, "disagree": 0}, "on_each_pair's_order": {"agree": 1, "disagree": 0}, "mean_difference": -0.155, "mean_absolute_difference_as_percent_of_the_mean_size": 7.2, "mean_absolute_difference_in_changes_between_members_as_percent_of_their_mean_size": 6.3}, "RPBE against rev-vdW-DF2": {"on_each_member's_sign": {"agree": 2, "disagree": 0}, "on_each_pair's_order": {"agree": 1, "disagree": 0}, "mean_difference": 2.29, "mean_absolute_difference_as_percent_of_the_mean_size": 106.0, "mean_absolute_difference_in_changes_between_members_as_percent_of_their_mean_size": 9.9}}}]}